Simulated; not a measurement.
{"formula": "BeP2O6", "space_group": "C222_1", "property": "surface energy and band edges", "of": {"face": "(1 1 0)", "termination": "O, with O at 0.86 Å, P at 1.43 Å, O at 1.52 Å and BePO at 1.84 Å beneath it as cut"}, "method": {"name": "r²SCAN on a slab, with HSE06 for the band edges that are marked so", "program": "dft", "known_error": "In our tests on ten faces, ionisation energies were on average 0.4 eV off in HSE06 and 0.8 in r²SCAN, and up to 1.1 and 1.7 too low (MgO), and seven faces' affinities 0.3 and 0.4 eV off on average, and up to 0.9 and 1.2; the surface energy is untested."}, "notes": ["The cut parts groups that share a corner in the crystal, and leaves the bridging O on only one of them. Such a face may bond again in a way that wasn't found, and lie much lower.", "The band edges are the crystal's own, and leave out the face's states in the gap.", "The cut isn't flat, but goes round some atoms.", "The cut breaks 6.2 Be–O (1.59 to 1.63 Å) bonds per nm², for the two new faces together.", "The slab is bare and stoichiometric. A learned potential (PET-OMat) chose its cut and starting positions, from which r²SCAN relaxed it, with its middle held. A reconstruction may have been missed.", "The remaining notes are on the crystal's structure and ground state.", "A real form can lie above another if it is made at high pressure or temperature. DFT can also misrank two forms, as r²SCAN puts rutile above anatase, and hcp Co above bcc.", "The gap in r²SCAN is typically 20 to 30% too narrow, by our tests."], "caution": "Some of these results are doubtful; see the notes after them.", "values": {"surface_energy_J_per_m2": 0.68, "ionisation_energy_eV": 10.79, "electron_affinity_eV": 4.07, "ionisation_energy_hse06_eV": 11.71, "electron_affinity_hse06_eV": 3.78, "gap_at_face_eV": 5.17, "filled_surface_states_above_valence_top_eV": 1.55, "tensile_surface_stress_averaged_over_directions_N_per_m": 0.0, "outer_atoms_move_out_from_slab_middle_A": {"O": 0.0}}, "structure": {"cell": {"a": 10.16, "b": 9.907, "c": 9.063}, "sites": [["Be", "8c", 0.0948, 0.2391, 0.0432], ["P", "4a", 0.9123, 0, 0], ["P", "4b", 0, 0.4446, 0.25], ["P", "8c", 0.2332, 0.3778, 0.7899], ["O", "8c", 0.015, 0.1295, 0.5085], ["O", "8c", 0.0242, 0.3713, 0.1098], ["O", "8c", 0.1173, 0.4559, 0.7112], ["O", "8c", 0.1834, 0.2829, 0.9034], ["O", "8c", 0.1867, 0.0002, 0.3632], ["O", "8c", 0.1856, 0.1795, 0.1706]], "relaxed_in": "r²SCAN", "starting_structure": "a measured one from the Crystallography Open Database", "slab": {"atoms": 108, "thickness_A": 21.3, "surface_cell": {"a": 7.1, "b": 9.06, "gamma": 90.0}}}, "ground_state": {"method": "r²SCAN", "program": "dft", "energy_above_hull_meV_per_atom": 11, "magnetic_order": "none"}, "notes_on_the_results": {"notes": ["The gap is wider than any in our tests, so the band edges may be off by more than in those.", "The surface stress isn't converged with thickness: a thinner slab gives 0.3 N/m.", "The remaining notes are on the crystal's structure and ground state.", "The crystal lies 11 meV per atom above another structure of this formula, a measured one (COD 1007017) in space group P2_1/c."]}, "run_times": {"this_property": ["The learned potential PET-OMat, first guess at the structure, which DFT may not use (36 atoms): 11 s on 4 vCPUs (AMD EPYC).", "The learned potential PET-OMat, screening and relaxations of candidate slabs, 4 runs: from 2.3 min (at most 128 atoms, 1 face) to 12 min (at most 128 atoms, 8 faces) on 16 vCPUs (AMD EPYC), summing to 32 min.", "r²SCAN relaxation in a fixed cell, 7 runs (cell with vacuum): from 54 s (108 atoms, 4 k-points, 9 steps) to 5.7 min (108 atoms, 36 k-points, 9 steps) on 16 vCPUs (AMD EPYC), summing to 14 min.", "r²SCAN single point, 11 runs: from 13 s (72 atoms, 4 k-points, cell with vacuum) to 4.2 min (108 atoms, 64 k-points, cell with vacuum) on 16 vCPUs (AMD EPYC), summing to 15 min.", "r²SCAN single point, 3 runs (36 atoms): from 19 s (3×3×3 k-mesh) to 33 s (45 k-points) on 4 vCPUs (AMD EPYC), summing to 85 s.", "r²SCAN single point with band energies, 3 runs (cell with vacuum): from 1.8 min (108 atoms, 9 k-points, bands at 14 k-points) to 5.9 min (108 atoms, 64 k-points, bands at 20 k-points) on 16 vCPUs (AMD EPYC), summing to 9.9 min.", "r²SCAN single point with band energies, 2 runs (36 atoms, bands at 1 k-point): 16 s (16 k-points) and 22 s (3×3×3 k-mesh) on 4 vCPUs (AMD EPYC).", "HSE06 single point, 3 runs: from 23 s (36 atoms, 16 k-points) to 2.7 min (108 atoms, 4 k-points, cell with vacuum) on 16 vCPUs (AMD EPYC), summing to 4.2 min.", "Together these used 20 vCPU-hours.", "These runs were for 3 cuts of its faces together."]}}